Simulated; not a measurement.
{"material": "amorphous La₂O₃", "defect": "Pt in place of La", "method": "These results are calculated by density functional theory, in the hybrid HSE06 unless a key names another functional. The film is modelled by 6 periodic cells, with no surface, which were chosen from 9 for a low energy and a wide gap. First the learned potential PET-MAD-S 1.6 quenched them from the melt at about 400 K/ps, with springs to keep hot anions from pairing. r²SCAN then aged each by keeping whichever of over 100 local disturbances lowered it, and r²SCAN+rVV10 relaxed it to zero stress. Plain r²SCAN then relaxed its atoms once more. Each site is a random La atom of a cell. The film only relaxes about the defect, and isn't melted or annealed with it, so an impurity that was there during growth may be bonded otherwise. Our plane-wave PAW DFT code relaxed each charge at fixed volume and spin, first in r²SCAN (500 eV) from distorted starts and from the neighbouring charges' structures, and then in HSE06 (450 eV) from the best of those, at Γ. Spin–orbit coupling and zero-point motion are left out. Charged cells have Kumagai and Oba's correction, and vertical levels that of Gake et al., both in our own code, with the film's dielectric constants from perturbation theory in r²SCAN, at Γ in one to three of its cells.", "known_error": "In our tests, mostly on vacancies, H and main-group guests in oxides and nitrides, a site's thermodynamic level in HSE06 moved by 0.05 eV in VASP at the same structures (root mean square), by 0.2 in a cell four times as large, and by 0.2 with 60% more starts, which moved a mean of six sites by 0.1. Most hardly moved, and a few by 1 eV or more. Those starts moved HSE06's vertical levels by 0.4 eV, and formation energies in both HSE06 and r²SCAN by 0.2, apart from two sites in Si₃N₄. Where we compared them, HSE06's gaps of such cells lay from about 1.5 eV under measured ones (SiO₂ and AlN) to about 1 over (Nb₂O₅), so whether a level near an edge is in a real film's gap isn't settled.", "check_against_measurements": "In HSE06, eleven vertical levels in amorphous oxides were 0.9 eV from measured absorption, photoemission and detrapping energies (root mean square), which misses our bar of 0.6, though an absorption also has the attraction that these leave out. The error in a change was 1.2 eV, against 2.1 for predicting none. HSE06's thermodynamic levels in two silicate glasses failed against redox potentials in melts: under 80% of pairs were in order, and changes were worse than predicting none. A melt compensates each charge and these cells don't, and the errors follow the defect's charge, by about 1 eV for each unit.", "definitions": "A level is the Fermi level at which two relaxed charges are equal in energy, whatever barrier lies between them. A vertical level keeps the atoms of its first charge, and has no attraction between electron and hole. Each method's edges are its own highest filled and lowest empty levels of the same cell with nothing added. They can be tail states, and they and the film's own traps can lie on the miscoordinated atoms that a fast quench leaves. U is the level at which a charge gains an electron less that at which it loses one. It is given only at sites where every carrier is on or beside the defect, and the spin on the Pt changes in both steps with no bond between anions made or broken, so its mean needn't be the difference of the mean levels. A carrier counts as spread if under about half of it lies in a sphere of 15 atoms' volume. So small a cell can't hold a shallow, hydrogen-like state. A state with no unpaired electron is spin-restricted. Each method has its own state of each charge, which is the lowest that it found, except that one with a spread carrier has to be 0.7 eV lower to count, and one with a carrier trapped elsewhere 0.5 eV. Charges that weren't tried can be lower, as the film itself can trap further carriers. A bond is any contact within 0.45 Å of the covalent radii's sum that no third atom bridges at over 80°. Formation energies have the Fermi level at the method's own valence edge, and exchange atoms with fcc Pt and double hcp La. They leave out what the glass itself gained, where undoing the defect shows a gain. If the Pt held all the change, its formal valence would be the charge plus 3. An atom's spin or share is that in its Voronoi cell.", "charges_tried": ["+1", "0", "−1", "−2", "−3"], "site": "5 of 6", "place_angstrom": [10.35, 8.55, 9.67], "bonds_of_the_La_that_was_there_in_r2scan": "O at 2.30, O at 2.33, O at 2.34, O at 2.38, O at 2.63 Å", "the_host_cells_atoms_by_number_of_bonds_in_r2scan": {"La": {"5": 8, "6": 17, "7": 15, "8": 2}, "O": {"3": 3, "4": 47, "5": 12, "6": 1}}, "structure_before_relaxing_made_from_the_r2scan_host": {"lattice_angstrom": [[12.421, 0.421, 0.186], [0.425, 12.312, 0.241], [0.185, 0.238, 12.143]], "positions_angstrom": {"La1": [4.16, 7.69, 5.84], "La2": [9.65, 11.9, 9.86], "La3": [10.95, 7.91, 4.19], "La4": [7.41, 8.99, 4.88], "La5": [1.46, 9.87, 4.12], "La6": [0.98, 8.54, 7.6], "La7": [1.62, 6.64, 2.17], "La8": [3.49, 9.17, 10.96], "La9": [2.48, 11.75, 0.96], "La10": [3.89, 10.97, 7.68], "La11": [0.43, 1.17, 6.45], "La12": [2.88, 1.97, 9.9], "La13": [11.09, 0.85, 3.43], "La14": [5.96, 11.67, 10.76], "La15": [8.38, 11.49, 2.75], "La16": [4.83, 6.02, 12.04], "La17": [8.47, 5.75, 6.68], "La18": [6.52, 2.39, 9.13], "La19": [6.88, 8.6, 8.55], "La20": [10.77, 6.17, 0.32], "La21": [4.8, 8.68, 2.32], "La22": [4.47, 5.54, 8.35], "La23": [11.04, 4.44, 4.1], "La24": [4.81, 12.5, 3.65], "La25": [1.34, 4.95, 6.2], "La26": [11.62, 10.38, 1.04], "La27": [1.58, 5.58, 10.2], "La28": [1.01, 11.6, 9.94], "La29": [7.2, 2.44, 3.92], "La30": [7.65, 8.65, 12.23], "La31": [7.83, 6.08, 2.73], "La32": [10.48, 10.85, 6.29], "La33": [9.29, 2.31, 6.63], "La34": [1.57, 3.12, 1.08], "La35": [8.09, 5.39, 10.48], "La36": [11.13, 4.41, 8.86], "La37": [4.08, 2.4, 6.28], "La38": [5.24, 2.47, 0.69], "La39": [7.07, 12.0, 6.69], "La40": [11.02, 2.14, 12.18], "La41": [4.62, 4.96, 3.65], "O42": [3.0, 7.71, 3.79], "O43": [6.21, 4.19, 10.94], "O44": [0.93, 1.55, 11.61], "O45": [8.65, 6.51, 12.48], "O46": [6.22, 6.57, 7.38], "O47": [10.91, 5.13, 6.61], "O48": [0.17, 11.58, 5.33], "O49": [8.94, 6.93, 8.77], "O50": [10.26, 6.12, 2.58], "O51": [5.58, 9.43, 6.55], "O52": [8.47, 3.92, 8.38], "O53": [4.4, 3.28, 8.46], "O54": [2.92, 3.92, 11.28], "O55": [3.86, 4.99, 5.91], "O56": [12.84, 6.0, 4.26], "O57": [6.54, 7.21, 10.6], "O58": [2.16, 9.82, 9.03], "O59": [6.74, 2.1, 6.32], "O60": [6.37, 0.97, 2.03], "O61": [1.81, 2.81, 5.64], "O62": [5.86, 7.16, 4.21], "O63": [1.36, 10.24, 11.85], "O64": [5.23, 9.75, 0.22], "O65": [5.13, 9.86, 9.39], "O66": [8.86, 0.67, 4.42], "O67": [4.46, 12.48, 5.9], "O68": [12.52, 8.84, 2.68], "O69": [11.47, 10.37, 8.65], "O70": [3.43, 11.86, 10.85], "O71": [0.65, 5.27, 0.39], "O72": [5.96, 6.87, 1.39], "O73": [3.56, 6.82, 10.21], "O74": [2.58, 9.47, 6.21], "O75": [9.76, 10.01, 4.17], "O76": [1.96, 0.55, 8.1], "O77": [4.83, 2.62, 4.08], "O78": [1.05, 4.01, 8.54], "O79": [11.15, 2.11, 8.19], "O80": [6.52, 4.14, 2.39], "O81": [6.75, 11.35, 4.43], "O82": [8.04, 13.15, 10.68], "O83": [10.39, 4.28, 11.19], "O84": [0.61, 11.32, 2.32], "O85": [4.95, 1.61, 10.93], "O86": [12.11, 9.07, 5.85], "O87": [11.63, 2.87, 2.13], "O88": [8.2, 9.97, 10.22], "O89": [8.64, 4.17, 4.69], "O90": [7.45, 9.22, 2.36], "O91": [10.29, 12.47, 1.75], "O92": [10.29, 8.6, -0.15], "O93": [3.28, 4.7, 1.86], "O94": [2.38, 6.64, 7.57], "O95": [11.16, 2.42, 5.19], "O96": [3.21, 1.4, 1.52], "O97": [11.44, 12.35, 11.29], "O98": [5.79, 12.6, 8.54], "O99": [9.22, 12.53, 7.67], "O100": [3.27, 7.61, 0.82], "O101": [3.46, 10.71, 2.91], "O102": [8.82, 7.14, 4.86], "O103": [11.84, 6.82, 9.96], "O104": [8.43, 9.8, 6.94], "Pt105": [10.35, 8.55, 9.67]}}, "gap_in_hse06_ev": 4.7, "gap_in_r2scan_ev": 3.69, "levels": [{"charges": "+1/0", "above_valence_edge_in_hse06_ev": 1.08, "below_conduction_edge_in_hse06_ev": 3.62, "above_valence_edge_in_r2scan_ev": 0.5}, {"charges": "0/−1", "above_valence_edge_in_hse06_ev": 1.61, "below_conduction_edge_in_hse06_ev": 3.09, "above_valence_edge_in_r2scan_ev": 0.99}, {"charges": "−1/−2", "above_valence_edge_in_hse06_ev": 3.01, "below_conduction_edge_in_hse06_ev": 1.68, "above_valence_edge_in_r2scan_ev": 2.28}, {"charges": "−2/−3", "above_valence_edge_in_hse06_ev": 2.53, "below_conduction_edge_in_hse06_ev": 2.17, "above_valence_edge_in_r2scan_ev": 1.74}, {"charges": "−1/−3", "above_valence_edge_in_hse06_ev": 2.77, "below_conduction_edge_in_hse06_ev": 1.93, "above_valence_edge_in_r2scan_ev": 2.01}], "vertical_levels": [{"from_charge": "+1", "to_charge": "0", "above_valence_edge_in_hse06_ev": 2.17, "below_conduction_edge_in_hse06_ev": 2.53}, {"from_charge": "0", "to_charge": "+1", "above_valence_edge_in_hse06_ev": 0.14, "below_conduction_edge_in_hse06_ev": 4.56}, {"from_charge": "0", "to_charge": "−1", "above_valence_edge_in_hse06_ev": 2.67, "below_conduction_edge_in_hse06_ev": 2.02}, {"from_charge": "−1", "to_charge": "0", "above_valence_edge_in_hse06_ev": 0.6, "below_conduction_edge_in_hse06_ev": 4.1}, {"from_charge": "−2", "to_charge": "−1", "above_valence_edge_in_hse06_ev": 0.86, "below_conduction_edge_in_hse06_ev": 3.84}, {"from_charge": "−2", "to_charge": "−3", "above_valence_edge_in_hse06_ev": 3.6, "below_conduction_edge_in_hse06_ev": 1.1}, {"from_charge": "−3", "to_charge": "−2", "above_valence_edge_in_hse06_ev": 1.29, "below_conduction_edge_in_hse06_ev": 3.41}], "u_by_charge_in_hse06_ev": {"0": 0.53, "−1": 1.41, "−2": -0.49}, "states_in_hse06": [{"charge": "+1", "unpaired_electrons": 2, "carriers": "on or beside the defect", "lowest_of_the_charges_tried_at_fermi_levels": "below 1.08 eV", "formation_energy_in_r2scan_ev": 6.62, "correction_included_in_hse06_ev": 0.02, "bonds_of_the_added_Pt": "O at 1.82, O at 1.87, O at 1.98, O at 2.04 Å", "atoms_with_most_spin": [{"atom": "Pt105", "spin": 0.92}, {"atom": "O92", "spin": 0.59, "from_the_added_atom_angstrom": 1.8, "bonds": "Pt at 1.82, La at 2.60 Å"}, {"atom": "O49", "spin": 0.4, "from_the_added_atom_angstrom": 1.9, "bonds": "Pt at 1.87, La at 2.66, La at 2.68, La at 2.77 Å"}], "other_minima": [{"uncorrected_energy_over_this_in_hse06_ev": 0.6, "unpaired_electrons": 0}], "unpaired_electrons_tried_in_either_method": [0, 2, 4], "starts": {"HSE06": 2, "r²SCAN": 17}, "largest_force_ev_per_angstrom": 0.019, "relaxed_positions_of_atoms_that_moved_over_0.15_angstrom": {"La1": [4.01, 7.73, 5.81], "La2": [9.82, 11.49, 9.69], "La6": [0.85, 8.67, 7.6], "La20": [10.72, 5.52, 0.52], "La30": [7.48, 8.54, 12.21], "La40": [11.03, 1.98, 12.09], "O43": [6.3, 4.12, 11.15], "O46": [6.33, 6.5, 7.47], "O48": [0.12, 11.62, 5.14], "O49": [9.2, 7.03, 8.86], "O61": [1.81, 2.79, 5.79], "O69": [11.83, 10.91, 8.42], "O78": [0.98, 4.2, 8.6], "O80": [6.52, 4.17, 2.56], "O82": [8.02, 12.75, 10.38], "O83": [10.23, 4.02, 11.2], "O87": [11.53, 3.08, 1.95], "O88": [8.63, 9.41, 10.15], "O89": [8.64, 4.13, 4.86], "O92": [10.66, 8.71, -0.6], "O98": [5.64, 12.7, 8.53], "O103": [11.54, 6.66, 10.22], "Pt105": [10.12, 8.03, 10.15]}}, {"charge": "0", "unpaired_electrons": 1, "carriers": "on or beside the defect", "lowest_of_the_charges_tried_at_fermi_levels": "above 1.08 eV and below 1.61 eV", "formation_energy_in_r2scan_ev": 7.12, "bonds_of_the_added_Pt": "O at 1.93, O at 1.96, O at 2.01, O at 2.07 Å", "atoms_with_most_spin": [{"atom": "Pt105", "spin": 0.53}, {"atom": "O92", "spin": 0.27, "from_the_added_atom_angstrom": 1.9, "bonds": "Pt at 1.93, La at 2.56, La at 2.73, La at 3.17 Å"}, {"atom": "O49", "spin": 0.2, "from_the_added_atom_angstrom": 2.0, "bonds": "Pt at 1.96, La at 2.54, La at 2.62, La at 2.68 Å"}], "unpaired_electrons_tried_in_either_method": [1, 3], "starts": {"HSE06": 2, "r²SCAN": 10}, "largest_force_ev_per_angstrom": 0.021, "relaxed_positions_of_atoms_that_moved_over_0.15_angstrom": {"La2": [9.81, 11.51, 9.74], "La6": [0.83, 8.64, 7.65], "La20": [10.73, 5.99, 0.38], "O43": [6.33, 4.12, 11.12], "O49": [9.14, 7.02, 8.78], "O61": [1.81, 2.8, 5.79], "O69": [11.82, 10.89, 8.46], "O78": [1.0, 4.18, 8.59], "O80": [6.51, 4.15, 2.55], "O82": [8.01, 12.79, 10.4], "O88": [8.55, 9.47, 10.18], "O92": [10.47, 8.61, -0.35], "O98": [5.64, 12.7, 8.53], "O103": [11.66, 6.82, 10.1], "O104": [8.32, 9.91, 6.91], "Pt105": [10.09, 8.08, 10.13]}}, {"charge": "−1", "unpaired_electrons": 0, "carriers": "on or beside the defect", "lowest_of_the_charges_tried_at_fermi_levels": "above 1.61 eV and below 2.77 eV", "formation_energy_in_r2scan_ev": 8.11, "correction_included_in_hse06_ev": 0.12, "bonds_of_the_added_Pt": "O at 2.04, O at 2.05, O at 2.08, O at 2.09 Å", "unpaired_electrons_tried_in_either_method": [0, 2], "starts": {"HSE06": 1, "r²SCAN": 12}, "largest_force_ev_per_angstrom": 0.016, "relaxed_positions_of_atoms_that_moved_over_0.15_angstrom": {"La2": [9.81, 11.47, 9.74], "La6": [0.83, 8.63, 7.66], "O43": [6.34, 4.13, 11.1], "O45": [8.61, 6.44, 12.62], "O49": [9.08, 6.93, 8.68], "O61": [1.81, 2.79, 5.8], "O67": [4.31, 12.46, 5.89], "O69": [11.83, 10.91, 8.46], "O78": [0.98, 4.22, 8.56], "O79": [11.22, 2.29, 8.13], "O82": [8.03, 12.78, 10.38], "O88": [8.48, 9.5, 10.2], "O92": [10.45, 8.67, -0.24], "O98": [5.64, 12.7, 8.52], "O103": [11.65, 6.86, 10.09], "O104": [8.34, 9.92, 6.92], "Pt105": [10.01, 8.07, 10.14]}}, {"charge": "−2", "unpaired_electrons": 1, "carriers": "on or beside the defect", "formation_energy_in_r2scan_ev": 10.39, "correction_included_in_hse06_ev": 0.3, "bonds_of_the_added_Pt": "O at 1.93, O at 1.94, La at 3.23 Å", "atoms_with_most_spin": [{"atom": "Pt105", "spin": 0.64}, {"atom": "O92", "spin": 0.18, "from_the_added_atom_angstrom": 1.9, "bonds": "Pt at 1.94, La at 2.45, La at 2.49, La at 3.05 Å"}, {"atom": "O103", "spin": 0.18, "from_the_added_atom_angstrom": 1.9, "bonds": "Pt at 1.93, La at 2.39, La at 2.64, La at 2.90 Å"}], "other_minima": [{"uncorrected_energy_over_this_in_hse06_ev": 0.44, "unpaired_electrons": 1}], "unpaired_electrons_tried_in_either_method": [1, 3], "starts": {"HSE06": 2, "r²SCAN": 17}, "largest_force_ev_per_angstrom": 0.039, "relaxed_positions_of_atoms_that_moved_over_0.15_angstrom": {"La2": [9.68, 11.43, 9.85], "La6": [0.75, 8.54, 7.72], "La9": [2.66, 11.66, 0.91], "La13": [11.14, 0.98, 3.33], "La17": [8.31, 5.75, 6.69], "La20": [10.75, 5.47, 0.65], "La23": [10.99, 4.54, 4.29], "La30": [7.86, 8.6, 12.23], "La36": [11.15, 4.54, 8.74], "La40": [11.04, 2.03, 12.0], "O43": [6.34, 4.16, 11.04], "O45": [8.77, 6.44, 12.55], "O48": [0.12, 11.65, 5.18], "O49": [8.73, 6.78, 8.65], "O50": [10.18, 6.1, 2.74], "O64": [4.72, 10.05, 0.33], "O66": [8.96, 0.73, 4.3], "O69": [11.74, 10.87, 8.43], "O70": [3.4, 11.93, 10.72], "O78": [1.05, 4.18, 8.53], "O79": [11.22, 2.35, 8.08], "O82": [8.13, 12.97, 10.53], "O83": [10.41, 4.18, 11.07], "O87": [11.49, 3.14, 1.89], "O88": [7.82, 10.03, 10.33], "O90": [7.34, 9.38, 2.29], "O92": [10.03, 9.15, -0.1], "O94": [2.44, 6.73, 7.46], "O103": [12.12, 7.16, 9.53], "Pt105": [11.17, 8.25, 10.8]}}, {"charge": "−3", "unpaired_electrons": 0, "carriers": "on or beside the defect", "lowest_of_the_charges_tried_at_fermi_levels": "above 2.77 eV", "formation_energy_in_r2scan_ev": 12.13, "correction_included_in_hse06_ev": 0.7, "bonds_of_the_added_Pt": "O at 2.02, O at 2.08, La at 2.90 Å", "unpaired_electrons_tried_in_either_method": [0, 2], "starts": {"HSE06": 1, "r²SCAN": 15}, "largest_force_ev_per_angstrom": 0.042, "relaxed_positions_of_atoms_that_moved_over_0.15_angstrom": {"La2": [9.68, 11.44, 9.99], "La6": [0.69, 8.52, 7.84], "La20": [10.75, 5.92, 0.43], "La36": [11.06, 4.49, 8.73], "O43": [6.34, 4.16, 11.04], "O46": [6.08, 6.58, 7.32], "O49": [8.74, 6.74, 8.61], "O67": [4.23, 12.48, 5.85], "O69": [11.72, 10.87, 8.51], "O78": [0.93, 4.22, 8.52], "O79": [11.2, 2.32, 8.09], "O81": [6.81, 11.47, 4.5], "O82": [8.07, 12.99, 10.53], "O88": [7.76, 10.06, 10.18], "O90": [7.28, 9.31, 2.4], "O92": [9.68, 9.66, 0.03], "O98": [5.63, 12.67, 8.5], "O103": [12.19, 7.4, 9.9], "Pt105": [11.05, 8.62, 11.03]}}]}